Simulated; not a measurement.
{"formula": "Y3C", "space_group": "Immm", "property": "phonon-limited electrical resistivity", "method": {"name": "An attempt at harmonic phonons and their coupling to each spin's electrons by linear response in PBEsol, without spin–orbit coupling", "program": "dft", "known_error": "It leaves out magnons and disorder of the spins, and in our tests it gave 0.24 to 0.79 times the measured resistivities of seven magnets that are ordered at 300 K, and Fe's current a polarisation of 21%, against 77% measured in a film (arXiv:2412.20531)."}, "notes": ["It's in PBEsol since we don't run r²SCAN's linear response on magnets.", "The remaining notes are on the crystal's structure and ground state.", "r²SCAN+rVV10 can give a metal moments that are too large, or that the real one lacks, and can choose the wrong order."], "structure": {"cell": {"a": 3.63, "b": 5.02, "c": 11.316}, "sites": [["Y", "2a", 0, 0, 0], ["Y", "4i", 0, 0, 0.3515], ["C", "2d", 0.5, 0, 0.5]], "relaxed_in": "r²SCAN+rVV10", "starting_structure": "a calculated one from the Alexandria database"}, "values": {"resistivity_300K_microohm_cm": null}, "ground_state": {"method": "r²SCAN+rVV10", "program": "dft", "energy_above_hull_meV_per_atom": 51, "magnetic_order": "antiferromagnetic"}, "notes_on_the_results": {"notes": ["No value is given. PBEsol loses its moments, so the response would be of another state than the ground state's. Either state may be the real one."]}, "run_times": {"this_property": ["PBEsol single point, 3 runs (8 atoms): from 10 s (48 k-points, spin-polarised) to 28 s (420 k-points, spin-polarised) on 4 vCPUs (Intel Xeon), summing to 53 s.", "PBEsol relaxation (8 atoms, 210 k-points, spin-polarised, 6 steps): 11 s on 16 vCPUs (AMD EPYC).", "Together these used 6.5 vCPU-minutes."]}}